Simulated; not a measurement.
{"title": "H₂O replacing H on (*Ge)₂(*SiH)GeH, on Si₀.₅Ge₀.₅(100)-(2×1), with one H on each dimer atom", "sort": "exchange of an end group", "process": "chemical etching, by neutral molecules or atoms in a vacuum, with no ions, light or solvent", "equation": "(*Ge)₂(*SiH)GeH + H₂O(g) → (*Ge)₂(*SiH)Ge(OH) + H₂(g)", "notation": "A star marks an atom that is bound to the rest of the solid, a dot a dangling bond, and (g) one molecule or atom in the gas.", "surface": "Si₀.₅Ge₀.₅(100)-(2×1), with one H on each dimer atom.", "molecules": ["H₂O, water"], "series": [{"series": "A molecule breaks one of a surface atom's bonds (the proton's relay: none; the surface: Si₀.₅Ge₀.₅(100)-(2×1), with one H on each dimer atom; the site: 1; the bond: to H; the atom's end groups: H; the atom's bonds to the solid: 3)", "what_changes": "the etchant", "here": "H₂O"}, {"series": "A molecule breaks one of a surface atom's bonds (the etchant: H₂O; the surface: Si₀.₅Ge₀.₅(100)-(2×1), with one H on each dimer atom; the site: 1; the bond: to H; the atom's end groups: H; the atom's bonds to the solid: 3)", "what_changes": "the proton's relay", "here": "none"}, {"series": "A molecule breaks one of a surface atom's bonds (the etchant: H₂O; the proton's relay: none; the atom's end groups: H; the atom's bonds to the solid: 3; the kind of bond: an end group's)", "what_changes": "the surface and its site", "here": "Si₀.₅Ge₀.₅(100)-(2×1), with one H on each dimer atom; site 1; (*Ge)₂(*SiH)GeH; bond to H"}], "method": {"slab": "The slab was cut from the bulk crystal, with 7 atomic layers and an H-capped back. The lowest 2 layers and their H are held. For this record DFT relaxed all but the 32 held atoms of the slab's 80 (Ge₂₈Si₂₈H₂₄), in a periodic cell of 11.07 by 11.07 Å at 90° (1.22 nm²) that is 25 Å high.", "dft": "Plane-wave PAW DFT, with a cutoff of 540 eV (around which the plane waves fade out), a 2×2 mesh of k-points shifted from Γ by 0.5 and 0.5 of a step, Gaussian smearing of 0.01 eV and a dipole correction. Each gas is one molecule in a box, at the same cutoff. Structures were converged on r²SCAN+rVV10's own forces, to 0.03 eV/Å unless a doubt says otherwise, by our optimiser, in which a learned potential only chooses the next point. Each energy is then a single point with a search for lower electronic states, magnetic ones included. The values in HSE06-D3(BJ), rev-vdW-DF2, RPBE and ωB97M-V are such single points on r²SCAN+rVV10's structures, and not those methods' own minima or saddles. RPBE has no dispersion term, so can put a state that dispersion binds, as it does a large adsorbed molecule, far too high.", "search": "Paths were searched with the potential PET-MAD (PET-MAD-S 1.6, learned from r²SCAN without spin), with D3(BJ) added. From 1 choice of reacting atoms it relaxed 112 poses with the bonds half made, tried to climb from 16 of them to saddles, and drove the bonds from 10 other starts, and found 24 paths, repeats included. 4 of the lowest paths were then tried in DFT. The record gives one that runs downhill from the gas if there is one, and otherwise the lowest, preferring those without side reactions. Each saddle has a negative curvature in DFT, and was followed down on both sides. A lower path, or another reaction altogether, may exist. Any barrier between the gas and the path's start wasn't searched for in DFT. Beside those counts, a second search from 40 new starts, with another learned potential, offered DFT two further paths. The path that is given came from it. The lowest product was also sought by a second search, from new starts.", "zero_point_terms": "They are harmonic, from the vibrations of 10 atoms at and around the reacting bonds, with all the others held.", "warnings": "The optimiser's points go through the program's interface for dynamics, which can warn of a trajectory's energy whenever the search jumps to an unrelated structure. A real change of electronic state at a given structure shows against its single point, and is then listed as a doubt."}, "known_errors": ["Where 17 saddles from the same search were set against experiments, mostly for small molecules on silicon and metals, r²SCAN+rVV10's energy from the gas was off by 0.38 eV on average (70% of their mean size), and too low in 16. Against seven measured activation energies of eliminations from silanes, halodisilanes and germanes in the gas, r²SCAN+rVV10 with zero-point terms was off by 0.18 eV on average (8%), and missed our mark on the changes between like reactions (0.28 eV off, or about 100% of their mean size). On those molecules ωB97M-V (7%) and CCSD(T) (5%) met our marks. The highest step of one atom's removal didn't predict the measured activation energies of eight whole etches of Si and SiO₂, and missed our mark. Three of those, all by halogens or their atoms, had a stage for which no path to a stable product was found, and the other five were off by 0.8 eV on average (about 80%).", "In a random 44 steps with a whole barrier, a harder search from another seed moved that by a mean 0.04 eV (3%), and lowered no highest saddle by over 0.05 eV, but in two it found only a barrier 0.3 or 0.5 eV (5 or 48%) higher. Of eight with a partial or stray path, it lowered one by 1.05 eV (75% of those barriers' mean). Of 11 with no barrier, it gave a saddle in one. ", "Energies are electronic ones, extrapolated to no smearing, with no zero-point, thermal or entropy terms and no spin–orbit coupling. They hold for this slab and coverage, and the slab's size wasn't varied for this case."], "doubts": ["The alloy is one random arrangement, with each layer half Ge and every dimer Si–Ge, whereas Ge gathers at a real face."], "reacting_bonds": {"mechanism_searched": "The reacting Ge atom gains OH, and the H atom from which it parts gains H.", "site_and_mechanism": "directly", "bonds_to_form": ["Ge52–O81", "H76–H82"], "bonds_to_break": ["O81–H82", "Ge52–H76"]}, "outcome": "One saddle was found on the path.", "values": [{"quantity": "barrier", "definition": "The energy of the saddle less that of the adsorbed complex. The path itself starts 0.08 eV above the latter, and no barrier between those two was calculated.", "eV": {"r²SCAN+rVV10": 1.67, "HSE06-D3(BJ)": 1.8, "rev-vdW-DF2": 1.45, "RPBE": 1.61, "ωB97M-V": 1.93}, "agreement": "The slab's 4 methods with dispersion span 0.48 eV, or 29% of r²SCAN+rVV10's value.", "zero_point_term_to_add_eV": {"r²SCAN+rVV10": -0.08}}, {"quantity": "saddle's energy from the gas", "definition": "The energy of the saddle less that of the reactants apart. It's negative where the saddle lies below the gas's level.", "eV": {"r²SCAN+rVV10": 1.41, "HSE06-D3(BJ)": 1.57, "rev-vdW-DF2": 1.23, "RPBE": 1.7, "ωB97M-V": 1.66}, "agreement": "The slab's 4 methods with dispersion agree on the sign, and span 0.43 eV, or 30% of r²SCAN+rVV10's value. RPBE, without dispersion, has the same sign as r²SCAN+rVV10.", "zero_point_term_to_add_eV": {"r²SCAN+rVV10": -0.03}}, {"quantity": "reverse barrier", "definition": "The energy of the saddle less that of the path's end.", "eV": {"r²SCAN+rVV10": 1.48, "HSE06-D3(BJ)": 1.54, "rev-vdW-DF2": 1.33, "RPBE": 1.51, "ωB97M-V": 1.67}, "agreement": "The slab's 4 methods with dispersion span 0.34 eV, or 23% of r²SCAN+rVV10's value.", "zero_point_term_to_add_eV": {"r²SCAN+rVV10": 0.04}}, {"quantity": "largest rise", "definition": "Each method's own largest rise from one state to a later one, between the reactants and the products, among the states that it calculated. In r²SCAN+rVV10 it's from the adsorbed complex to the saddle.", "eV": {"r²SCAN+rVV10": 1.67, "HSE06-D3(BJ)": 1.8, "rev-vdW-DF2": 1.45, "RPBE": 1.7, "ωB97M-V": 1.93}, "agreement": "The slab's 4 methods with dispersion span 0.48 eV, or 29% of r²SCAN+rVV10's value.", "zero_point_term_to_add_eV": {"r²SCAN+rVV10": -0.08}}, {"quantity": "adsorption energy", "definition": "The energy of the adsorbed complex less that of the reactants apart. It's negative where the gas binds, before it reacts. Only places near the reacting sites were searched.", "eV": {"r²SCAN+rVV10": -0.26, "HSE06-D3(BJ)": -0.24, "rev-vdW-DF2": -0.22, "RPBE": 0.09, "ωB97M-V": -0.27}, "agreement": "The slab's 4 methods with dispersion agree on the sign, and span 0.05 eV, or 19% of r²SCAN+rVV10's value. RPBE, without dispersion, has the opposite sign to r²SCAN+rVV10.", "zero_point_term_to_add_eV": {"r²SCAN+rVV10": 0.05}}, {"quantity": "reaction energy", "definition": "The energy of the products apart less that of the reactants apart. It's negative where the step releases energy. The surface after was relaxed from this path's end, and may not be in its lowest form.", "eV": {"r²SCAN+rVV10": 0.0, "HSE06-D3(BJ)": 0.13, "rev-vdW-DF2": -0.03, "RPBE": 0.11, "ωB97M-V": 0.1}, "agreement": "The slab's 4 methods with dispersion lie on both sides of zero, and span 0.16 eV.", "zero_point_term_to_add_eV": {"r²SCAN+rVV10": -0.15}}, {"quantity": "reaction energy before anything leaves", "definition": "The energy of the path's end less that of the reactants apart.", "eV": {"r²SCAN+rVV10": -0.07, "HSE06-D3(BJ)": 0.03, "rev-vdW-DF2": -0.1, "RPBE": 0.18, "ωB97M-V": -0.01}, "agreement": "The slab's 4 methods with dispersion lie on both sides of zero, and span 0.13 eV. RPBE, without dispersion, has the opposite sign to r²SCAN+rVV10.", "zero_point_term_to_add_eV": {"r²SCAN+rVV10": -0.08}}, {"quantity": "desorption energy of what leaves", "definition": "The energy of the products apart less that of the path's end. It includes the surface's relaxation afterwards, and no barrier to it was searched for.", "eV": {"r²SCAN+rVV10": 0.07, "HSE06-D3(BJ)": 0.1, "rev-vdW-DF2": 0.07, "RPBE": -0.07, "ωB97M-V": 0.11}, "agreement": "The slab's 4 methods with dispersion agree on the sign, and span 0.04 eV. RPBE, without dispersion, has the opposite sign to r²SCAN+rVV10.", "zero_point_term_to_add_eV": {"r²SCAN+rVV10": -0.07}}], "rate_constants": {"about": "log₁₀ of rates in s⁻¹ over one saddle at one site, by harmonic transition-state theory. Each takes its method's energies, and r²SCAN+rVV10's quantum vibrations of the atoms that the zero-point terms cover, with those under 50 cm⁻¹ raised to that. The spread is that of the methods with dispersion. It isn't the whole error, since tunnelling, other paths, anharmonic motion and the other atoms' entropy are left out. None is given where a barrier is too low for the theory, or from a molecule that the method binds by under 3kT. They haven't been checked against measurements, and aren't rates of growth or etching.", "tables": [{"of": "From the gas over the saddle. It's for a free site and an ideal gas at 1 Torr, and holds while adsorbed molecules mostly desorb again. None is given where they would mostly fill the site.", "rates": [{"celsius": 25, "log10_per_second": {"r²SCAN+rVV10": -20.7, "HSE06-D3(BJ)": -23.3, "rev-vdW-DF2": -17.6, "RPBE": -25.5, "ωB97M-V": -24.9}, "spread_in_decades": 7.3}, {"celsius": 250, "log10_per_second": {"r²SCAN+rVV10": -10.7, "HSE06-D3(BJ)": -12.2, "rev-vdW-DF2": -8.9, "RPBE": -13.4, "ωB97M-V": -13.1}, "spread_in_decades": 4.2}, {"celsius": 600, "log10_per_second": {"r²SCAN+rVV10": -5.2, "HSE06-D3(BJ)": -6.1, "rev-vdW-DF2": -4.2, "RPBE": -6.8, "ωB97M-V": -6.6}, "spread_in_decades": 2.4}]}, {"of": "From the adsorbed complex over the saddle. The molecule can desorb instead, so this doesn't rank gases by how readily they react.", "rates": [{"celsius": 25, "log10_per_second": {"r²SCAN+rVV10": -15.2, "HSE06-D3(BJ)": -17.4, "rev-vdW-DF2": -11.4, "RPBE": null, "ωB97M-V": -19.6}, "spread_in_decades": 8.2}, {"celsius": 250, "log10_per_second": {"r²SCAN+rVV10": -3.8, "HSE06-D3(BJ)": -5.1, "rev-vdW-DF2": -1.6, "RPBE": null, "ωB97M-V": -6.3}, "spread_in_decades": 4.7}]}]}, "notes": ["A separate search over sites and conformers found no product of this equation alone that lies more than 0.05 eV below this path's."], "states": {"about": "All of these are r²SCAN+rVV10's, unless a key names another method. An atom's number is its place in the cell, and a bonded neighbour is any atom within about 1.3 times the sum of the covalent radii, which at a saddle can be a mere contact. Energies count from the surface before the step, with any arriving gas far away. An imaginary wavenumber is from DFT's curvature along a direction that the optimiser's model gave, so its size is a lower limit. Stiff vibrations are the harmonic ones above 1300 cm⁻¹, of the atoms around the reacting bonds alone. Bader's charges are left out where their basins were doubtful, and on a slab with covalent bonds between like atoms, where their signs can mislead. Löwdin's are on another scale, and are too positive by the electrons that their orbitals miss, as their mean shows. A slab's gap and edges are those of the whole thin slab at its k-points, surface states and underside included, so they aren't the material's own. Those points omit Γ, so they can overstate even the slab's gap, and serve only to compare states. Where a molecule has no bound empty level, its LUMO is a state of its box. The dipole is the whole cell's, and is positive where its positive end is on top.", "in_order": [{"state": "the surface before the step", "is": "a minimum", "lengths_Å": {"Ge52–H76": 1.54}, "stiff_vibrations_per_cm": [2055, 2160], "bonded_neighbours_Å": {"Ge52": "H76 1.54, Ge44 2.44, Ge45 2.45, Si49 2.45", "H76": "Ge52 1.54"}, "loewdin_charges_e": {"Ge52": 0.08, "H76": -0.02, "mean of all atoms": 0.03}, "gap_eV": {"r²SCAN+rVV10": 1.68, "HSE06-D3(BJ)": 2.07}, "band_edges_from_the_vacuum_eV": {"r²SCAN+rVV10": {"highest_filled": -5.06, "lowest_empty": -3.38}, "HSE06-D3(BJ)": {"highest_filled": -5.27, "lowest_empty": -3.2}}, "dipole_e_Å": 0.01}, {"state": "the arriving gas", "is": "a molecule of H₂O", "lengths_Å": {"O81–H82": 0.96}, "stiff_vibrations_per_cm": [1642, 3811, 3913], "bonded_neighbours_Å": {"O81": "H82 0.96, H83 0.96", "H82": "O81 0.96"}, "loewdin_charges_e": {"O81": -0.73, "H82": 0.43, "mean of all atoms": 0.04}, "homo_lumo_gap_eV": {"r²SCAN+rVV10": 7.22, "HSE06-D3(BJ)": 7.97}}, {"state": "the adsorbed complex", "is": "a minimum off the path, the lowest that was found with the gas whole, which may lie at another site", "energy_eV": -0.26, "lengths_Å": {"O81–H82": 0.96, "H82–Ge52": 3.01, "H82–H76": 2.13}, "stiff_vibrations_per_cm": [1634, 1999, 2158, 3749, 3845], "bonded_neighbours_Å": {"Ge52": "H76 1.55, Ge44 2.44, Ge45 2.45, Si49 2.45", "H76": "Ge52 1.55", "O81": "H83 0.96, H82 0.96", "H82": "O81 0.96"}, "loewdin_charges_e": {"Ge52": 0.06, "H76": -0.05, "O81": -0.7, "H82": 0.41, "mean of all atoms": 0.03}, "gap_eV": {"r²SCAN+rVV10": 1.68, "HSE06-D3(BJ)": 2.07}, "dipole_e_Å": 0.06}, {"state": "the path's start", "is": "a minimum", "energy_eV": -0.18, "lengths_Å": {"Ge52–O81": 3.52, "H76–H82": 2.29, "O81–H82": 0.96, "Ge52–H76": 1.54}}, {"state": "the saddle", "is": "a saddle", "energy_eV": 1.41, "lengths_Å": {"Ge52–O81": 3.06, "H76–H82": 0.83, "O81–H82": 1.62, "Ge52–H76": 1.91}, "angles_deg": {"H82–O81–Ge52": 40, "H76–Ge52–O81": 53, "O81–H82–H76": 175, "Ge52–H76–H82": 92}, "imaginary_wavenumber_per_cm": 380, "stiff_vibrations_per_cm": [2164, 3006, 3792], "bonded_neighbours_Å": {"Ge52": "H76 1.91, Ge44 2.41, Ge45 2.44, Si49 2.45", "H76": "H82 0.83, Ge52 1.91", "O81": "H83 0.96, Si53 1.78", "H82": "H76 0.83"}, "loewdin_charges_e": {"Ge52": 0.2, "H76": 0.03, "O81": -0.76, "H82": 0.19, "mean of all atoms": 0.03}, "gap_eV": {"r²SCAN+rVV10": 1.23, "HSE06-D3(BJ)": 1.6}, "dipole_e_Å": 0.28, "other_bonds_since_the_reactants": "Si53–O81 formed"}, {"state": "the path's end", "is": "a minimum", "energy_eV": -0.07, "lengths_Å": {"Ge52–O81": 1.8, "H76–H82": 0.75, "O81–H82": 2.59, "Ge52–H76": 4.04}, "stiff_vibrations_per_cm": [2149, 3820, 4357], "bonded_neighbours_Å": {"Ge52": "O81 1.80, Ge45 2.44, Ge44 2.45, Si49 2.47", "H76": "H82 0.75", "O81": "H83 0.96, Ge52 1.80", "H82": "H76 0.75"}, "loewdin_charges_e": {"Ge52": 0.49, "H76": 0.01, "O81": -0.72, "H82": 0.04, "mean of all atoms": 0.03}, "gap_eV": {"r²SCAN+rVV10": 1.64, "HSE06-D3(BJ)": 2.04}, "dipole_e_Å": 0.02}, {"state": "the surface after the step", "is": "a minimum", "lengths_Å": {"Ge52–O81": 1.8}, "stiff_vibrations_per_cm": [2153, 3820], "bonded_neighbours_Å": {"Ge52": "O81 1.80, Ge45 2.44, Ge44 2.45, Si49 2.47", "O81": "H83 0.96, Ge52 1.80"}, "loewdin_charges_e": {"Ge52": 0.5, "O81": -0.72, "mean of all atoms": 0.03}, "gap_eV": {"r²SCAN+rVV10": 1.65, "HSE06-D3(BJ)": 2.04}, "band_edges_from_the_vacuum_eV": {"r²SCAN+rVV10": {"highest_filled": -5.05, "lowest_empty": -3.4}, "HSE06-D3(BJ)": {"highest_filled": -5.27, "lowest_empty": -3.23}}, "dipole_e_Å": 0.01}, {"state": "the leaving gas", "is": "a molecule of H₂", "lengths_Å": {"H76–H82": 0.74}, "stiff_vibrations_per_cm": [4434], "bonded_neighbours_Å": {"H76": "H82 0.74", "H82": "H76 0.74"}, "loewdin_charges_e": {"H76": 0.04, "H82": 0.04, "mean of all atoms": 0.04}, "homo_lumo_gap_eV": {"r²SCAN+rVV10": 10.91, "HSE06-D3(BJ)": 11.49}}]}, "structures": {"about": "Positions in Å of the reacting groups and the atoms that hold them, with the vacuum along +z. The minima and saddles are r²SCAN+rVV10's. The slab is periodic in its plane, so two bonded atoms may be printed a cell apart.", "the path's start": "Ge44 6.82 1.43 13.92; Ge45 9.63 4.24 13.87; Si49 6.06 5.07 15.12; Ge52 7.76 3.32 15.15; Si53 10.53 6.07 15.13; H76 8.16 2.92 16.59; O81 8.24 5.64 17.76; H82 7.90 4.76 17.94; H83 9.19 5.56 17.87", "the saddle": "Ge44 6.74 1.29 13.88; Ge45 9.72 4.29 13.88; Si49 6.01 5.10 15.06; Ge52 7.67 3.32 14.79; Si53 10.25 5.93 15.60; H76 8.14 2.95 16.60; O81 9.09 5.20 16.74; H82 8.48 3.70 16.68; H83 9.25 5.48 17.65", "the path's end": "Ge44 6.83 1.42 13.94; Ge45 9.65 4.24 13.85; Si49 6.04 5.10 15.10; Ge52 7.78 3.35 15.13; Si53 10.53 6.05 15.14; H76 8.22 -0.30 16.82; O81 8.37 3.01 16.80; H82 8.38 0.42 16.85; H83 7.65 3.00 17.43"}, "run_times": ["search for the step's paths with the learned potential PET-MAD and D3(BJ) (83 atoms): 2,866 s on 16 vCPUs (AMD EPYC).", "starts for a second search with the learned potential PET-MAD and D3(BJ) (83 atoms): 187 s on 8 vCPUs (Intel Xeon).", "searches for saddles and their ends with a learned potential, and not DFT (83 atoms): 52 s on one shared H100.", "single points on a second search's paths with the learned potential PET-MAD and D3(BJ) (83 atoms): 72 s on 4 vCPUs (AMD EPYC).", "r²SCAN+rVV10 relaxation, with the learned potential PET-MAD choosing the steps, 9 runs (80 to 83 atoms): 45 to 129 s each on 16 vCPUs (AMD EPYC, Intel Xeon).", "r²SCAN+rVV10 single point, with a search for lower electronic states, 12 runs (80 to 83 atoms): 87 to 140 s each on 16 vCPUs (AMD EPYC).", "r²SCAN+rVV10 relaxation of a molecule in the DFT code, with the learned potential PET-MAD choosing the steps, 2 runs (2 to 3 atoms): 9 to 25 s each on 8 vCPUs (AMD EPYC).", "r²SCAN+rVV10 single point of a molecule in the DFT code, with a search for lower electronic states, 2 runs (2 to 3 atoms): 13 to 26 s each on 8 vCPUs (AMD EPYC).", "r²SCAN+rVV10 search for saddles and their ends in the DFT code, with the learned potential PET-MAD choosing the steps (83 atoms): 1,492 s on 16 vCPUs (AMD EPYC).", "search for the lowest product with the learned potential PET-MAD and D3(BJ) (83 atoms): 228 s on 16 vCPUs (AMD EPYC).", "first guesses at the step's saddles with the learned potential PET-MAD and D3(BJ) (83 atoms): 255 s on 16 vCPUs (AMD EPYC).", "relaxations with a learned potential, and not DFT (81 atoms): 6 s on one shared H100.", "checks of the proposed structures with the learned potential PET-MAD and D3(BJ) (83 atoms): 23 s on 8 vCPUs (AMD EPYC).", "rev-vdW-DF2 single point of a molecule in the DFT code, with a search for lower electronic states, 2 runs (2 to 3 atoms): 9 to 19 s each on 8 vCPUs (AMD EPYC).", "RPBE single point of a molecule in the DFT code, with a search for lower electronic states, 2 runs (2 to 3 atoms): 6 to 9 s each on 8 vCPUs (AMD EPYC).", "HSE06-D3(BJ) single point of a molecule in the DFT code, with a search for lower electronic states, 2 runs (2 to 3 atoms): 11 to 14 s each on 8 vCPUs (AMD EPYC).", "ωB97M-V single point of a molecule in the DFT code, with a search for lower electronic states, 2 runs (2 to 3 atoms): 30 to 45 s each on 8 vCPUs (AMD EPYC).", "rev-vdW-DF2 single point, with a search for lower electronic states (80 atoms): 89 s on 16 vCPUs (AMD EPYC).", "RPBE single point, with a search for lower electronic states (80 atoms): 66 s on 16 vCPUs (AMD EPYC).", "HSE06-D3(BJ) single point, with a search for lower electronic states (80 atoms): 17 s on one H200.", "ωB97M-V single point, with a search for lower electronic states (80 atoms): 38 s on one H200.", "rev-vdW-DF2 single points on 4 structures in the DFT code, with a search for lower electronic states (83 atoms): 267 s on 16 vCPUs (AMD EPYC).", "RPBE single points on 4 structures in the DFT code, with a search for lower electronic states (83 atoms): 252 s on 16 vCPUs (AMD EPYC).", "HSE06-D3(BJ) single points on 4 structures in the DFT code, with a search for lower electronic states (83 atoms): 92 s on one H200.", "ωB97M-V single points on 4 structures in the DFT code, with a search for lower electronic states (83 atoms): 165 s on one H100.", "r²SCAN+rVV10 force constants by finite differences in the DFT code, 5 runs (80 to 83 atoms): 689 to 1,211 s each on 16 vCPUs (AMD EPYC 9755).", "r²SCAN+rVV10 force constants by finite differences in the DFT code, 2 runs (2 to 3 atoms): 32 to 37 s each on 8 vCPUs (AMD EPYC)."]}